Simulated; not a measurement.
{"material": "amorphous SiO₂/largely crystalline HfO₂ with an oxide layer of 75% Pa and 25% Ga", "family": "dipole layers between amorphous silica and largely crystalline hafnia", "design": {"dopant": "Pa", "codopant": "Ga", "share": 25}, "added_cations_1e14_per_cm2": {"Ga": 1.81, "Pa": 5.44}, "method": "Learned potentials made this structure. NEP89 quenched the two films, and PET-MAD relaxed them, and then, with every mass set to 25 u, melted the middle of the stack at 5000 K, held it at 3200 K for 4.5 ps, cooled it to 1400 K in 9 ps and then to 100 K, and relaxed it. r²SCAN at 500 eV (PAW, Γ point, dipole correction) then relaxed it for up to 12 steps, towards 0.12 eV/Å. Atoms tagged 0 stayed where the potentials put them, and those tagged 2 moved as one body. The undoped stacks' and crystalline oxides' values were calculated beforehand in the DFT code, with the same PAW files. A threshold shift is the vacuum step of a blank, which is the same stack with a layer of HfO₂, less this stack's.", "check_against_measurements": "This method missed its check: for six elements, differences between mean shifts were 0.32 V off, where 0.25 was allowed and predicting no change gives 0.44. That supports a large change's direction, and not its size. The other quantities are unchecked. No measured shift was compared for Ga. No measured shift was compared for Pa.", "limits": "There is no silicon channel, gate metal or fixed charge, and the layer was put at the interface by hand. The potentials have no explicit long-range electrostatics. PET-MAD's energies favour large dipoles more than r²SCAN's do, so it probably exaggerates differences between layers. The slab's free faces can set its gap. The melt's height is fixed by an assumed volume for each oxide, which the added thickness mostly repeats.", "note": "This is one small glass. Its step scatters from glass to glass by 0.6 to 1.2 V, depending on the layer, so only the mean of many is a prediction. A state's shares are as the DFT code divides it among the atoms, and another division would give other shares.", "zero_of_the_shifts": "The blank only adds HfO₂ to HfO₂, which should shift nothing, yet its vacuum step lies 0.26 ± 0.05 V from that of the stack with no layer, for an unknown cause. So the zero of these shifts is unsure by about that much, and those from the blank were mostly more negative than the measured ones. This layer's mean shift is negative from the blank and positive from the stack with no layer, so the calculation doesn't show which way it moves a threshold.", "threshold_shift_of_all_cells_V": {"mean": -0.136, "standard_error": 0.065, "cells": 128, "mean_from_the_stack_with_no_layer": 0.129}, "r2SCAN": {"vacuum_step_hafnia_less_silica_eV": -1.769, "slab_gap_eV": 2.711, "highest_filled_state_shares": {"O": 0.94, "Si": 0.0, "Hf": 0.04, "Pa": 0.01, "Ga": 0.01}, "lowest_empty_state_shares": {"O": 0.09, "Si": 0.0, "Hf": 0.0, "Pa": 0.9, "Ga": 0.0}, "threshold_shift_V": 0.143, "largest_force_left_eV_per_angstrom": 0.257, "dopants": {"Ga": {"effective_coordination_number": 4.04, "oxygen_bond_angstrom": 1.876, "share_of_its_oxygens_on_Si": 0.56, "share_of_its_oxygens_on_Hf": 0.22}, "Pa": {"effective_coordination_number": 5.32, "oxygen_bond_angstrom": 2.192, "share_of_its_oxygens_on_Si": 0.44, "share_of_its_oxygens_on_Hf": 0.37}}, "Si_O_Si_bridges": 41, "oxygens_on_one_Si": 14, "O_O_bonds": 0}, "structure_from_the_learned_potentials": {"cell_angstrom": [10.5, 10.5, 30.0], "elements": "O Si O O O O O O O O O O O Si Si Si O O Si Si O O O O Si Si O Si Si O Si O Si O O O O Si O Si Si O O O Si O O O O O Si O O O O O O O Si O Si O Si O O Si Si Si Si O O O O Hf O O O Hf O O O Hf O O Hf O O Hf Hf O O Hf O O O O Hf O O O O Hf Hf O Hf O Hf Hf O Hf O O O Hf O O Hf O O Hf O O O Hf Hf O Hf O O O O Hf Hf O O Hf O O O O O Hf O O O O Pa O O Pa Ga Pa Pa O O O O O O O Pa O O O O Pa Ga O O O", "tags": "10011000111011110011001000001110011011000111110101101001111000011100110012112122211122112221111112212122222121121222112122112111221221122111222111111111111111111111111111", "positions_angstrom": [[7.45, 2.278, 17.039], [8.002, 7.991, 6.313], [7.133, 3.147, 7.684], [7.968, 6.519, 9.714], [1.142, 6.054, 10.804], [8.863, 3.274, 5.776], [6.727, 7.056, 5.927], [1.797, 2.548, 8.763], [8.11, 8.166, 12.677], [3.359, 5.512, 14.551], [1.212, 6.737, 13.314], [3.029, 1.208, 6.849], [8.422, 2.323, 12.33], [4.93, 1.486, 13.903], [6.775, 7.709, 13.469], [1.984, 6.312, 14.663], [7.755, 9.486, 5.652], [6.931, 1.698, 5.427], [5.116, 5.715, 11.872], [3.476, 9.687, 12.262], [6.109, 5.636, 8.059], [7.339, 0.576, 7.788], [0.036, 3.44, 10.573], [2.779, 5.827, 8.665], [5.842, 5.8, 6.472], [6.678, 1.872, 8.554], [9.803, 2.257, 8.232], [6.895, 0.259, 6.229], [4.306, 8.761, 9.677], [2.219, 4.332, 18.651], [0.802, 5.53, 12.301], [10.271, 7.116, 8.444], [10.006, 3.238, 6.914], [0.313, 0.876, 10.285], [5.366, 4.68, 13.06], [5.298, 10.439, 6.231], [5.958, 5.243, 10.582], [7.218, 1.542, 11.674], [10.113, 4.796, 7.359], [2.876, 5.554, 7.065], [8.895, 7.682, 9.103], [6.946, 2.021, 10.132], [5.705, 7.14, 12.393], [4.529, 9.622, 11.04], [8.663, 9.333, 11.706], [0.827, 1.675, 12.788], [8.03, 8.326, 7.898], [3.604, 5.855, 11.312], [1.516, 6.285, 6.48], [5.388, 0.828, 15.327], [0.669, 0.389, 11.794], [4.183, 9.732, 8.397], [5.969, 1.779, 12.713], [0.881, 2.665, 6.264], [4.234, 6.1, 6.342], [9.143, 8.749, 10.27], [3.442, 8.44, 13.301], [2.902, 7.986, 9.944], [2.594, 6.407, 10.162], [3.01, 3.944, 6.872], [10.464, 6.344, 7.02], [6.355, 4.455, 5.657], [4.367, 0.51, 7.435], [9.765, 5.068, 12.666], [9.989, 9.96, 12.37], [6.389, 6.311, 9.468], [2.219, 2.569, 7.183], [7.271, 3.165, 6.071], [0.353, 2.305, 9.499], [5.522, 7.699, 9.52], [9.401, 7.14, 6.014], [5.075, 1.674, 8.337], [4.001, 4.774, 20.375], [9.217, 10.15, 24.145], [3.736, 9.443, 17.37], [0.406, 10.282, 21.099], [5.717, 8.686, 22.751], [9.234, 6.244, 20.489], [2.217, 0.909, 22.565], [2.218, 3.434, 22.753], [7.467, 0.943, 24.52], [0.044, 9.081, 19.54], [7.201, 6.524, 14.533], [9.792, 4.435, 17.349], [7.466, 7.568, 23.041], [3.965, 6.194, 24.512], [1.235, 2.297, 16.585], [4.051, 3.353, 18.764], [2.217, 10.151, 24.146], [3.968, 9.002, 24.572], [9.215, 0.904, 22.562], [5.668, 0.97, 20.39], [8.757, 9.923, 19.614], [3.94, 0.352, 13.294], [9.449, 7.309, 18.727], [7.427, 7.209, 20.977], [7.809, 3.784, 18.215], [3.967, 0.944, 24.516], [2.217, 8.684, 22.754], [7.505, 10.443, 11.552], [5.718, 6.16, 22.56], [2.222, 5.764, 20.328], [3.967, 2.319, 23.045], [9.217, 3.429, 22.756], [5.717, 4.903, 24.141], [7.464, 3.754, 24.571], [3.965, 7.57, 23.043], [0.582, 3.101, 18.519], [7.466, 9.002, 24.568], [3.982, 8.39, 19.219], [3.961, 1.961, 20.859], [0.468, 3.751, 24.571], [5.065, 7.131, 16.113], [5.718, 10.152, 24.145], [9.218, 8.681, 22.753], [0.464, 6.192, 24.521], [9.328, 1.116, 20.427], [3.814, 7.278, 20.882], [9.22, 6.153, 22.56], [2.031, 0.89, 20.487], [2.211, 6.158, 22.562], [3.968, 3.753, 24.571], [2.296, 9.647, 19.453], [1.928, 0.174, 17.434], [0.466, 7.564, 23.046], [5.119, 9.655, 20.146], [5.936, 5.797, 20.334], [2.022, 10.044, 11.724], [0.468, 9.0, 24.573], [7.466, 6.195, 24.512], [7.432, 1.805, 20.916], [2.216, 4.902, 24.144], [7.466, 2.316, 23.046], [0.456, 7.498, 20.891], [5.921, 4.08, 19.037], [0.467, 2.316, 23.045], [5.717, 3.436, 22.751], [0.658, 8.985, 17.52], [7.844, 4.934, 20.016], [0.652, 2.35, 20.841], [5.72, 0.91, 22.564], [9.217, 4.901, 24.145], [0.465, 0.941, 24.517], [7.277, 3.874, 14.826], [9.197, 2.712, 19.172], [2.098, 7.542, 15.704], [3.999, 9.077, 15.268], [5.649, 7.103, 18.786], [0.302, 5.004, 20.01], [6.974, 7.55, 16.919], [10.003, 3.121, 12.298], [8.963, 4.946, 15.007], [5.273, 4.761, 15.161], [5.309, 1.491, 18.478], [2.253, 6.992, 18.699], [1.61, 4.197, 12.875], [6.687, 9.552, 17.106], [10.085, 3.164, 14.502], [7.266, 5.458, 16.976], [2.394, 0.064, 15.486], [1.702, 2.904, 14.619], [3.952, 2.732, 14.312], [1.005, 5.229, 15.467], [0.398, 0.833, 18.772], [2.631, 1.772, 18.656], [0.544, 6.776, 17.292], [6.283, 0.921, 16.966], [4.395, 3.936, 16.828], [9.402, 6.958, 15.992], [6.115, 8.841, 14.404]]}, "structure_after_r2SCAN": {"cell_angstrom": [10.5, 10.5, 30.0], "elements": "O Si O O O O O O O O O O O Si Si Si O O Si Si O O O O Si Si O Si Si O Si O Si O O O O Si O Si Si O O O Si O O O O O Si O O O O O O O Si O Si O Si O O Si Si Si Si O O O O Hf O O O Hf O O O Hf O O Hf O O Hf Hf O O Hf O O O O Hf O O O O Hf Hf O Hf O Hf Hf O Hf O O O Hf O O Hf O O Hf O O O Hf Hf O Hf O O O O Hf Hf O O Hf O O O O O Hf O O O O Pa O O Pa Ga Pa Pa O O O O O O O Pa O O O O Pa Ga O O O", "tags": "10011000111011110011001000001110011011000111110101101001111000011100110012112122211122112221111112212122222121121222112122112111221221122111222111111111111111111111111111", "positions_angstrom": [[7.394, 2.374, 17.174], [8.002, 7.991, 6.313], [7.133, 3.147, 7.684], [7.977, 6.524, 9.73], [1.156, 6.067, 10.779], [8.863, 3.274, 5.776], [6.727, 7.056, 5.927], [1.797, 2.548, 8.763], [8.14, 8.175, 12.618], [3.453, 5.829, 14.54], [1.32, 6.878, 13.206], [3.029, 1.208, 6.849], [8.482, 2.36, 12.315], [4.953, 1.656, 13.835], [6.782, 7.78, 13.388], [2.049, 6.586, 14.606], [7.755, 9.486, 5.652], [6.931, 1.698, 5.427], [5.126, 5.741, 11.836], [3.508, 9.829, 12.212], [6.109, 5.636, 8.059], [7.339, 0.576, 7.788], [0.058, 3.459, 10.574], [2.779, 5.827, 8.665], [5.842, 5.8, 6.472], [6.678, 1.872, 8.554], [9.803, 2.257, 8.232], [6.895, 0.259, 6.229], [4.331, 8.776, 9.676], [2.188, 4.783, 18.505], [0.876, 5.592, 12.302], [10.271, 7.116, 8.444], [10.006, 3.238, 6.914], [0.276, 0.886, 10.25], [5.405, 4.738, 13.05], [5.298, 10.439, 6.231], [5.971, 5.249, 10.567], [7.276, 1.588, 11.656], [10.113, 4.796, 7.359], [2.876, 5.554, 7.065], [8.895, 7.682, 9.103], [6.97, 2.041, 10.123], [5.693, 7.179, 12.352], [4.57, 9.682, 11.015], [8.698, 9.36, 11.674], [0.841, 1.688, 12.731], [8.03, 8.326, 7.898], [3.611, 5.862, 11.302], [1.516, 6.285, 6.48], [5.382, 0.924, 15.247], [0.669, 0.402, 11.735], [4.183, 9.732, 8.397], [6.023, 1.869, 12.676], [0.881, 2.665, 6.264], [4.234, 6.1, 6.342], [9.16, 8.78, 10.24], [3.487, 8.64, 13.315], [2.932, 7.999, 9.957], [2.606, 6.421, 10.147], [3.01, 3.944, 6.872], [10.464, 6.344, 7.02], [6.355, 4.455, 5.657], [4.367, 0.51, 7.435], [9.812, 5.21, 12.676], [10.032, 9.954, 12.364], [6.404, 6.321, 9.456], [2.219, 2.569, 7.183], [7.271, 3.165, 6.071], [0.348, 2.328, 9.49], [5.547, 7.715, 9.524], [9.401, 7.14, 6.014], [5.075, 1.674, 8.337], [3.94, 5.226, 20.25], [9.17, 10.549, 24.023], [3.634, 9.842, 17.175], [0.369, 10.657, 20.979], [5.669, 9.086, 22.63], [9.191, 6.665, 20.354], [2.169, 1.309, 22.443], [2.17, 3.834, 22.631], [7.42, 1.343, 24.399], [0.009, 9.493, 19.398], [7.169, 6.637, 14.504], [9.67, 4.679, 17.127], [7.418, 7.967, 22.919], [3.918, 6.593, 24.391], [1.161, 2.656, 16.55], [3.977, 3.728, 18.707], [2.17, 10.551, 24.024], [3.921, 9.401, 24.451], [9.168, 1.303, 22.44], [5.618, 1.376, 20.278], [8.717, 10.302, 19.506], [3.91, 0.56, 13.213], [9.378, 7.735, 18.577], [7.383, 7.583, 20.857], [7.706, 4.028, 18.153], [3.92, 1.343, 24.394], [2.17, 9.084, 22.632], [7.553, 10.486, 11.566], [5.67, 6.56, 22.438], [2.168, 6.222, 20.196], [3.919, 2.718, 22.924], [9.169, 3.829, 22.635], [5.67, 5.302, 24.02], [7.416, 4.153, 24.45], [3.918, 7.97, 22.921], [0.565, 3.513, 18.436], [7.418, 9.401, 24.446], [3.978, 8.808, 19.087], [3.908, 2.359, 20.746], [0.421, 4.15, 24.45], [5.117, 7.475, 16.075], [5.67, 10.552, 24.023], [9.171, 9.08, 22.632], [0.417, 6.591, 24.4], [9.286, 1.495, 20.318], [3.707, 7.744, 20.747], [9.173, 6.553, 22.439], [1.99, 1.278, 20.391], [2.164, 6.558, 22.441], [3.92, 4.152, 24.449], [2.304, 10.079, 19.313], [1.85, 0.612, 17.313], [0.419, 7.964, 22.925], [5.149, 10.034, 20.016], [5.91, 6.125, 20.263], [2.055, 10.113, 11.64], [0.42, 9.4, 24.451], [7.419, 6.594, 24.391], [7.387, 2.189, 20.777], [2.169, 5.302, 24.023], [7.418, 2.716, 22.925], [0.419, 7.885, 20.76], [5.896, 4.226, 19.165], [0.42, 2.715, 22.924], [5.669, 3.835, 22.629], [0.631, 9.388, 17.359], [7.818, 5.377, 19.789], [0.608, 2.74, 20.727], [5.672, 1.309, 22.442], [9.17, 5.301, 24.023], [0.417, 1.341, 24.395], [7.35, 4.059, 14.992], [9.191, 3.129, 19.104], [2.154, 7.886, 15.586], [4.17, 9.285, 15.205], [5.596, 7.409, 18.721], [0.245, 5.442, 19.77], [7.051, 7.779, 16.971], [10.012, 3.25, 12.303], [9.074, 5.098, 14.996], [5.325, 5.011, 15.114], [5.088, 1.76, 18.356], [2.196, 7.457, 18.565], [1.639, 4.255, 12.899], [6.522, 9.737, 17.04], [10.144, 3.312, 14.412], [7.145, 5.746, 16.987], [2.256, 0.695, 15.315], [1.737, 2.696, 14.521], [4.047, 2.917, 14.317], [0.974, 5.654, 15.469], [0.336, 1.175, 18.669], [2.505, 2.233, 18.591], [0.549, 7.191, 17.148], [6.152, 1.121, 16.956], [4.488, 4.232, 16.808], [9.341, 7.235, 15.963], [6.116, 9.008, 14.201]]}, "run_times": ["melt and quench of 2 cells with the learned potential PET-MAD, 64 runs (170 atoms): 2,707 to 6,638 s each on 4 vCPUs (AMD EPYC, Intel Xeon).", "r²SCAN relaxation, 128 runs (170 atoms): 291 to 1,567 s each on 16 vCPUs (AMD EPYC, Intel Xeon).", "HSE06 single point, 4 runs (170 atoms): 476 to 1,054 s each on 16 vCPUs (AMD EPYC, Intel Xeon)."]}